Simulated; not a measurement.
{"formula": "SrPtGe", "space_group": "P-6m2", "property": "orbital make-up of the electronic states", "method": {"name": "r²SCAN, with Löwdin's projections of the states", "program": "our DFT code", "known_error": "In our tests on 61 crystals, our DFT code and VASP agreed within 0.05 eV on a centre and 1 point on a share nine times in ten, but another choice of orbitals often changes a share by 10 to 60% of itself, and typically moves a centre by 0.1 eV, or by 0.3 for an early metal's d and 0.7 for a metal's p."}, "notes": ["Our DFT code projects the states on free atoms' orbitals, made orthogonal by Löwdin's method, and our own script averages over energy, so counts and shares are approximate.", "A shell's centre is the mean energy of the middle 80% of its filled states, over all its element's atoms, and its marks are the means around their 10% and 90% points. Its count includes its share of the bonds, so a formally empty shell has one too.", "Energies are from the Fermi level, and states are counted down to −12 eV, or −17 for Ge 4s and Ge 4p. A shell may have gaps between its marks, so its centre is a mean and needn't be a level. Weight in a distant band can pull a mark far out, and the centre too.", "Densities of states are of both spins, and are converged to about 5%, except beside narrow peaks and in dips. Those at the Fermi level are averaged over about 0.1 eV, so beside a steep edge they take in its tail.", "The rest of the states lies in shells that aren't named, such as most elements' outer s, or in no orbital, as between the atoms. Most metals' empty p shells aren't projected on, so their neighbours' counts and shares take in part of that weight.", "The empty d shell of Sr is projected on for the shares, and not for the counts.", "The d shell of Sr is wide enough to take in part of the neighbours' states, so its weight at the Fermi level can be too high.", "These states are calculated without spin–orbit coupling, which would split Pt 5d."], "values": {"filled_shells": {"Pt 5d": {"electrons_per_atom": 9.2, "centre_eV": -3.32, "lower_mark_eV": -4.6, "upper_mark_eV": -1.9}, "Ge 4s": {"electrons_per_atom": 1.6, "centre_eV": -8.67, "lower_mark_eV": -9.8, "upper_mark_eV": -2.7}, "Ge 4p": {"electrons_per_atom": 3.3, "centre_eV": -2.75, "lower_mark_eV": -5.0, "upper_mark_eV": -0.3}}, "states_at_the_fermi_level_per_eV_per_atom": 0.72, "mean_states_per_eV_per_atom_in_ranges_from_the_fermi_level": {"−1.5 to 0 eV": 0.53, "−0.3 to 0 eV": 0.75, "0 to 0.3 eV": 0.63, "0 to 1.5 eV": 0.46}, "shares_at_the_fermi_level_percent": {"Ge 4p": 49, "Pt 5d": 22, "Sr 4d": 19, "Ge 4s": 2, "the rest": 8}, "states_at_the_fermi_level_per_eV_per_atom_of_its_element": {"Sr 4d": 0.4, "Pt 5d": 0.48, "Ge 4s": 0.042, "Ge 4p": 1.06}}, "structure": {"cell": {"a": 4.263, "c": 4.598}, "sites": [["Sr", "1a", 0, 0, 0], ["Pt", "1d", "1/3", "2/3", 0.5], ["Ge", "1f", "2/3", "1/3", 0.5]], "relaxed_in": "r²SCAN", "starting_structure": "a calculated one from the Alexandria database"}, "ground_state": {"method": "r²SCAN", "program": "our DFT code", "energy_above_hull_meV_per_atom": 85, "magnetic_order": "none"}, "notes_on_the_results": {"notes": ["Within 1.5 eV of the Fermi level the density of states, per eV and atom and averaged over about 0.1 eV, is highest (0.77) at −0.10 eV. It stays above half of that from −1.08 to +0.62 eV. Within 1.5 eV of the Fermi level it is lowest (0.34) at −1.25 eV.", "The remaining notes are on the crystal's structure and ground state.", "The crystal lies 85 meV per atom above another structure of this formula, one from the Materials Project in space group P2_13."]}, "run_times": {"this_property": ["Our DFT code, r²SCAN single point with density of states, 2 runs (3 atoms, 800 k-points, 4,536-point k-mesh for the density of states): 31 s each on 4 vCPUs (Intel Xeon).", "Of these, the runs added for the analysis of the shells (methods run: r²SCAN) used 2.1 vCPU-minutes.", "Of these, the runs added for the analysis of the Fermi level (methods run: r²SCAN) used 2.1 vCPU-minutes.", "A calculation may also rest on runs that weren't added for it."]}}